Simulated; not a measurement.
{"formula": "Mg2PbBi2", "space_group": "P-3m1", "property": "electric field gradients and quadrupole couplings", "method": {"name": "r²SCAN+rVV10", "program": "dft", "known_error": "In our tests on 74 crystals, 83 quadrupole couplings of various elements lay typically 10% from the measured ones, and within 25% four times in five, though small ones can be far off."}, "notes": ["The gradients are for atoms at rest. Vzz is the tensor's principal value of largest size. A coupling is the size of eQVzz/h, for the isotope's tabulated quadrupole moment Q (Stone, IAEA, INDC(NDS)-0833, 2021, and for Bi arXiv:2503.19488). The gradients are calculated with harder PAW data than usual, which can change the gradients at elements other than Bi by about a tenth.", "Spin–orbit coupling is left out, which can move the gradients at and beside Pb and Bi. In our tests it moved some heavy elements' by next to nothing, and Bi's in Bi₂Se₃ by over half.", "The remaining notes are on the crystal's structure and ground state.", "Without spin–orbit coupling, the gap in r²SCAN+rVV10 of a compound of Pb, Bi or Po can be far wider than the real one, as it is in PbTe and Bi₂Te₃.", "With spin–orbit coupling a gap in r²SCAN+rVV10 is usually too narrow, so it needn't be nearer the real one than the gap without."], "values": {"sites": {"Mg": {"Vzz_1e21_V_per_m2": 0.061, "asymmetry": 0.0, "isotope": "25Mg", "quadrupole_coupling_size_MHz": 0.293, "highest_NQR_line_MHz": 0.088}, "Pb": {"Vzz_1e21_V_per_m2": 2.58, "asymmetry": 0.0}, "Bi": {"Vzz_1e21_V_per_m2": 3.72, "asymmetry": 0.0, "Vzz_axis": "along c (towards a neighbouring Mg)", "isotope": "209Bi", "quadrupole_coupling_size_MHz": 37.9, "highest_NQR_line_MHz": 6.32}}}, "structure": {"cell": {"a": 4.805, "c": 7.684}, "sites": [["Mg", "2d", "1/3", "2/3", 0.3697], ["Pb", "1a", 0, 0, 0], ["Bi", "2d", "1/3", "2/3", 0.756]], "relaxed_in": "r²SCAN+rVV10", "starting_structure": "a calculated one, made by putting other elements into a structure from the Materials Project or the Crystallography Open Database and relaxing it with the learned potential PET-OMat"}, "ground_state": {"method": "r²SCAN+rVV10", "program": "dft", "energy_above_hull_meV_per_atom": 0, "magnetic_order": "none"}, "notes_on_the_results": {"notes": ["By Löwdin's projections, Bi's p orbital along the axis of Vzz holds 1.45 electrons, and the two across it 1.47 each on average. These counts move charge from anions to cations, so they compare only between sites with like neighbours, and to about 0.03 electron. In our tests an imbalance of under 0.2 electron followed the gradient poorly."]}, "run_times": {"this_property": ["r²SCAN+rVV10 single point with electric field gradients (5 atoms, 288 k-points, 800 eV cutoff): 27 s on 4 vCPUs (Intel Xeon).", "r²SCAN+rVV10 single point (5 atoms, 288 k-points): 14 s on 4 vCPUs (Intel Xeon).", "Together these used 2.7 vCPU-minutes."]}}